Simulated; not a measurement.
{"formula": "Ca2PdAlO6", "space_group": "P2_1/c", "property": "optical response and colour of a metal", "method": {"name": "r²SCAN", "program": "dft", "known_error": "In our tests on 21 metals, its reflectance near 633 nm missed the measured one by 4 percentage points in the median, but by 19 to 28 in copper, TiN and AuAl₂, and in an earlier test by 38 in VN."}, "notes": ["The spectrum is that of independent particles, without local fields or spin–orbit coupling. The free electrons' damping isn't calculated, but taken as 0.1 eV. The transitions between bands are smeared by 0.1 eV, and their lifetimes, which would smooth peaks and dips, are left out.", "A reflectance is a flat surface's at normal incidence, and the colour is that of its mirror reflection in daylight. They and ε are means over polarisations. The film is free-standing and has that mean ε, and the sunlight is AM1.5G. The sphere is far smaller than the wavelength, and a value for a range is a mean over photon energy.", "The lowest plasmon is taken as the first energy at which ε₁ rises through zero with an ε₂ under 2, or under 5 if that zero is sharp."], "caution": "The crystal's structure or ground state is in some doubt; see the notes after the results.", "values": {"unscreened_plasma_energy_of_free_electrons_eV": 1.63, "polarisation_of_plasmon_and_onset": "none, as they are those of the mean ε", "lowest_plasmon_eV": null, "interband_onset_eV": null, "reflectance_percent": {"450 nm": 32, "550 nm": 26, "633 nm": 21, "650 nm": 20}, "permittivity_at_633_nm": {"ε1": 7.2, "ε2": 0.51}, "interband_ε2": {"0.5 eV": 4.5, "0.75 eV": 2.9, "1 eV": 1.7, "1.25 eV": 1.0, "1.5 eV": 0.67, "2 eV": 0.55, "3 eV": 9.0, "5 eV": 2.7}, "colour_CIELAB": {"L*": 58, "a*": -1, "b*": -9, "C*": 9}, "sunlight_absorbed_by_an_opaque_piece_percent": 76, "daylight_through_a_10_nm_film_percent": 68, "width_of_hyperbolic_range_eV": 0.0, "absorption_of_a_small_sphere_in_water_um2_per_um3": {"400 to 700 nm": 6.7, "700 to 1350 nm": 4.0}, "mean_interband_ε2_from_800_to_2500_nm": 1.9}, "structure": {"cell": {"a": 5.308, "b": 5.387, "c": 9.193, "beta": 125.19}, "sites": [["Ca", "4e", 0.2394, 0.0485, 0.7498], ["Pd", "2a", 0, 0, 0], ["Al", "2d", 0.5, 0, 0.5], ["O", "4e", 0.1685, 0.2009, 0.4585], ["O", "4e", 0.2576, 0.7126, 0.457], ["O", "4e", 0.3376, 0.0173, 0.256]], "relaxed_in": "r²SCAN", "starting_structure": "a calculated one from the Alexandria database"}, "ground_state": {"method": "r²SCAN", "program": "dft", "energy_above_hull_meV_per_atom": 75, "magnetic_order": "none", "kind_of_order_is_decided_in_this_method": false}, "notes_on_the_results": {"notes": ["The mean ε₁ first rises through zero at 0.92 eV, but with an ε₂ of 2.4 that is too damped to count as a plasmon. With such a loss a zero counts only if its width is under a fifth of its energy, and this one's width is 0.39 eV. The mean ε has no plasmon up to 24 eV.", "Up to 8 eV, the mean ε₂ of the transitions between bands has local peaks of 9.8 at 3.2 eV and 4.3 at 5.3 eV. It is already over 1 at 0.3 eV, the lowest energy that is looked at, so no onset is given. But it falls under 1 higher up. Counting only energies below 5 eV, it stays there longest from 1.26 eV, and that stretch ends at 2.08 eV.", "Between 0.5 and 5 eV, a small sphere of it in water absorbs with its most prominent peak at 3.91 eV, where its cross-section for each volume is 66 μm² per μm³ and ε is −0.91 + 4.4i for the polarisation that absorbs most. The sphere's plasmon needs ε₁ near −3.5 and a small ε₂.", "From 3.93 eV to 4.07 eV, ε₁ is negative for one polarisation and positive for another, and that is the widest of several such stretches. But to count as hyperbolic it has to be larger in size than ε₂ in both, and no such range is 0.05 eV wide. Within that stretch it comes nearest at 4.01 eV, where ε is −0.38 + 3.5i along b and 0.34 + 3.4i at 3° from a.", "The remaining notes are on the crystal's structure and ground state.", "The magnetic order is undecided, since the lowest states are too close to rank with confidence."]}, "run_times": {"this_property": ["r²SCAN single point with independent-particle optics (20 atoms, 280 k-points, 140-point k-mesh for the optics, 180 bands, k·p interpolation between the k-points): 41 s on 16 vCPUs (AMD EPYC)."]}}